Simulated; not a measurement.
{"formula": "MnPt5", "space_group": "C2/m", "property": "surface energy and work function", "of": {"face": "(1 1 0)", "terminations": ["half a plane of Pt, with Mn at 0.66 Å beneath it as cut", "half a plane of Pt, with Pt at 0.67 Å, Pt at 1.33 Å, Pt at 1.98 Å and Pt at 2.66 Å beneath it as cut"]}, "method": {"name": "r²SCAN on a slab", "program": "dft", "known_error": "In our r²SCAN tests on four faces of Fe and Ni, work functions were 0.25 to 1.0 eV too low, and Fe's mean surface energy matched measurement; other magnets' are untested."}, "notes": ["The slab was started in the crystal's magnetic order, and no other was tried at the face.", "The surface stress is rough: in our test on one face of a metal, it went from 0.8 to 1.9 N/m with the mesh and the thickness.", "The moments are sizes, for each element's outermost atoms, however deep those lie. Each is within a sphere whose radius is about 0.4 of its atom's shortest bond, so a change in that bond at the face changes the value by that alone.", "The cut leaves half of one plane on each side, and a face that ends in a whole plane can have very different values.", "The cut breaks 35.0 Pt–Pt (2.76 to 2.80 Å) and 21.9 Mn–Pt (2.75 to 2.81 Å) bonds per nm², for the two new faces together.", "The slab's two sides differ, so its energy and stress are their means, and any pair of numbers is in the order of the terminations.", "The slab is bare and stoichiometric. A learned potential (PET-OMat) chose its cut and starting positions, from which r²SCAN relaxed it, with its middle held. A reconstruction may have been missed, and no other thickness was tried.", "The values leave out spin–orbit coupling.", "The remaining notes are on the crystal's structure and ground state.", "A non-collinear magnetic order, of which none was calculated, may be lower.", "r²SCAN can give a metal moments that are too large, or that the real one lacks, and can choose the wrong order."], "caution": "The crystal's structure or ground state is in some doubt; see the notes after the results.", "values": {"mean_surface_energy_J_per_m2": 2.01, "work_function_eV": [4.56, 5.33], "mean_tensile_surface_stress_averaged_over_directions_N_per_m": 2.2, "outer_atoms_move_out_from_slab_middle_A": [{"Pt": -0.2}, {"Pt": -0.27}], "moment_within_spheres_of_topmost_atoms_μB": [{"Mn": 4.24}, {"Mn": 4.05}], "their_moment_within_spheres_in_the_crystal_μB": [{"Mn": 4.09}, {"Mn": 4.09}]}, "structure": {"cell": {"a": 4.793, "b": 8.395, "c": 4.792, "beta": 109.63}, "sites": [["Mn", "2a", 0, 0, 0], ["Pt", "2d", 0, 0.5, 0.5], ["Pt", "4g", 0, 0.3351, 0], ["Pt", "4h", 0, 0.1659, 0.5]], "relaxed_in": "r²SCAN", "starting_structure": "a calculated one from the Alexandria database", "slab": {"atoms": 72, "thickness_A": 11.9, "surface_cell": {"a": 6.21, "b": 14.7, "gamma": 89.5}}}, "ground_state": {"method": "r²SCAN", "program": "dft", "energy_above_hull_meV_per_atom": 42, "magnetic_order": "antiferromagnetic"}, "notes_on_the_results": {"notes": ["Another cut of this face gives 2.0 J/m², as the mean of its two sides.", "Another cut of this face gives 2.0 J/m².", "The remaining notes are on the crystal's structure and ground state.", "The crystal lies 42 meV per atom above another structure of this formula, one from Alexandria in space group Cmmm.", "In its magnetic order, a distortion shifts atoms by up to 0.02 Å, which is averaged out in the structure that is given."]}, "run_times": {"this_property": ["The learned potential PET-OMat, first guess at the structure, which DFT may not use (24 atoms): 10 s on 4 vCPUs (Intel Xeon).", "The learned potential PET-OMat, screening and relaxations of candidate slabs, 3 runs (at most 96 atoms): from 50 s (1 face) to 3.4 min (7 faces) on 16 vCPUs (AMD EPYC), summing to 5.3 min.", "r²SCAN relaxation in a fixed cell, 5 runs (72 atoms, spin-polarised, cell with vacuum): from 4.6 min (16 k-points, 6 steps) to 6.8 min (18 k-points, 5 steps) on 16 vCPUs (AMD EPYC), summing to 30 min.", "r²SCAN single point, 8 runs (spin-polarised): from 2.6 min (24 atoms, 612 k-points) to 9.0 min (72 atoms, 36 k-points, cell with vacuum) on 16 vCPUs (AMD EPYC), summing to 40 min.", "Together these used 20 vCPU-hours.", "These runs were for 5 cuts of its faces together."]}}